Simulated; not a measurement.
{"material": "amorphous Si₂N₂O", "defect": "Ru in place of Si", "method": "These results are calculated by density functional theory, in the hybrid HSE06 unless a key names another functional. The film is modelled by 6 periodic cells, with no surface, which were chosen from 32 for a low energy, a wide gap and few dangling bonds. First the learned potential PET-MAD-S 1.6 quenched 1 from the melt at about 60 K/ps, with springs to keep hot anions from pairing; learned NEP potentials quenched 5 from the melt at about 4 K/ps and a chosen density, with springs against gas molecules, and the learned PET-MAD-S 1.6 annealed those. r²SCAN then aged each by keeping whichever of over 100 local disturbances lowered it, and r²SCAN+rVV10 relaxed it to zero stress. Plain r²SCAN then relaxed its atoms once more. Each site is a random Si atom of a cell. The film only relaxes about the defect, and isn't melted or annealed with it, so an impurity that was there during growth may be bonded otherwise. Our plane-wave PAW DFT code relaxed each charge at fixed volume and spin, first in r²SCAN (500 eV) from distorted starts and from the neighbouring charges' structures, and then in HSE06 (450 eV) from the best of those, at the k-point (¼, ¼, ¼), with Γ too for the band edges. Spin–orbit coupling and zero-point motion are left out. Charged cells have Kumagai and Oba's correction, and vertical levels that of Gake et al., both in our own code, with the film's dielectric constants from perturbation theory in r²SCAN, at Γ in one to three of its cells.", "known_error": "In our tests, mostly on vacancies, H and main-group guests in oxides and nitrides, a site's thermodynamic level in HSE06 moved by 0.05 eV in VASP at the same structures (root mean square), by 0.2 in a cell four times as large, and by 0.2 with 60% more starts, which moved a mean of six sites by 0.1. Most hardly moved, and a few by 1 eV or more. Those starts moved HSE06's vertical levels by 0.4 eV, and formation energies in both HSE06 and r²SCAN by 0.2, apart from two sites in Si₃N₄. Where we compared them, HSE06's gaps of such cells lay from about 1.5 eV under measured ones (SiO₂ and AlN) to about 1 over (Nb₂O₅), so whether a level near an edge is in a real film's gap isn't settled.", "check_against_measurements": "We found no measured level of an identified defect in an amorphous nitride. In HSE06, eleven vertical levels in amorphous oxides were 0.9 eV from measured absorption, photoemission and detrapping energies (root mean square), which misses our bar of 0.6, though an absorption also has the attraction that these leave out. The error in a change was 1.2 eV, against 2.1 for predicting none. HSE06's thermodynamic levels in two silicate glasses failed against redox potentials in melts: under 80% of pairs were in order, and changes were worse than predicting none. A melt compensates each charge and these cells don't, and the errors follow the defect's charge, by about 1 eV for each unit.", "definitions": "A level is the Fermi level at which two relaxed charges are equal in energy, whatever barrier lies between them. A vertical level keeps the atoms of its first charge, and has no attraction between electron and hole. Each method's edges are its own highest filled and lowest empty levels of the same cell with nothing added. They can be tail states, and they and the film's own traps can lie on the miscoordinated atoms that a fast quench leaves. U is the level at which a charge gains an electron less that at which it loses one. It is given only at sites where every carrier is on or beside the defect, and the spin on the Ru changes in both steps with no bond between anions made or broken, so its mean needn't be the difference of the mean levels. A carrier counts as spread if under about half of it lies in a sphere of 15 atoms' volume. So small a cell can't hold a shallow, hydrogen-like state. A state with no unpaired electron is spin-restricted. Each method has its own state of each charge, which is the lowest that it found, except that one with a spread carrier has to be 0.7 eV lower to count, and one with a carrier trapped elsewhere 0.5 eV. Charges that weren't tried can be lower, as the film itself can trap further carriers. A bond is any contact within 0.45 Å of the covalent radii's sum that no third atom bridges at over 80°. Formation energies have the Fermi level at the method's own valence edge, and exchange atoms with hcp Ru and Si. They leave out what the glass itself gained, where undoing the defect shows a gain. If the Ru held all the change, its formal valence would be the charge plus 4. An atom's spin or share is that in its Voronoi cell.", "charges_tried": ["+2", "+1", "0", "−1", "−2"], "site": "2 of 6", "place_angstrom": [4.16, 0.69, 3.67], "bonds_of_the_Si_that_was_there_in_r2scan": "N at 1.74, O at 1.78, N at 1.82, N at 1.84, N at 1.87 Å", "the_host_cells_atoms_by_number_of_bonds_in_r2scan": {"N": {"3": 44}, "O": {"2": 21, "3": 1}, "Si": {"4": 43, "5": 1}}, "structure_before_relaxing_made_from_the_r2scan_host": {"lattice_angstrom": [[11.263, -0.016, 0.034], [-0.017, 10.903, 0.056], [0.034, 0.056, 10.665]], "positions_angstrom": {"N1": [6.02, 0.72, 3.54], "N2": [8.65, 7.94, 7.77], "N3": [4.71, 7.51, 4.01], "N4": [7.74, 3.04, 8.18], "N5": [6.32, 3.41, 5.76], "N6": [2.37, 7.29, 5.45], "N7": [6.5, 10.7, 0.97], "N8": [9.62, 5.68, 1.91], "N9": [10.69, 3.6, 8.2], "N10": [6.73, 6.62, 5.93], "N11": [1.25, 10.53, 1.09], "N12": [2.36, 8.03, 0.31], "N13": [1.79, 3.39, 8.07], "N14": [4.74, 6.95, 9.86], "N15": [2.64, 7.97, 8.29], "N16": [6.69, 5.69, 8.48], "N17": [4.61, 8.49, 6.54], "N18": [7.08, 6.24, 0.83], "N19": [3.99, 10.61, 2.2], "N20": [11.16, 1.14, 9.6], "N21": [6.16, 3.87, 10.51], "N22": [10.05, 3.63, 3.53], "N23": [0.13, 8.1, 6.72], "N24": [7.45, 0.67, 6.04], "N25": [9.88, 1.01, 4.5], "N26": [3.45, 3.3, 0.99], "N27": [0.91, 2.76, 0.24], "N28": [10.05, 10.53, 7.37], "N29": [9.3, 9.41, 5.38], "N30": [0.41, 9.38, 9.29], "N31": [7.08, 8.58, 10.02], "N32": [9.05, 10.04, 9.87], "N33": [0.37, 3.45, 5.36], "N34": [3.88, 5.75, 7.33], "N35": [4.93, 4.99, 4.56], "N36": [2.87, 6.47, 2.73], "N37": [0.07, 6.18, 4.13], "N38": [4.34, 9.75, 10.13], "N39": [4.14, 2.52, 3.79], "N40": [4.3, 4.11, 8.98], "N41": [4.5, 10.82, 5.25], "N42": [9.05, 2.83, 6.14], "N43": [6.81, 9.15, 4.66], "N44": [0.33, 7.7, 1.61], "O45": [0.87, 5.58, 6.73], "O46": [2.13, 9.99, 6.81], "O47": [8.67, 4.71, 10.08], "O48": [5.34, 8.25, 1.4], "O49": [2.15, 9.01, 3.32], "O50": [10.62, 1.09, 1.84], "O51": [9.45, 7.24, 10.31], "O52": [1.65, 5.37, 0.57], "O53": [4.24, 11.06, 7.78], "O54": [6.55, 0.19, 8.98], "O55": [9.15, 7.69, 3.39], "O56": [7.66, 3.94, 2.01], "O57": [3.64, 3.22, 6.32], "O58": [5.13, 4.85, 2.14], "O59": [8.9, 5.35, 7.1], "O60": [8.79, 10.11, 2.89], "O61": [8.21, 1.54, 2.19], "O62": [2.38, 0.68, 3.57], "O63": [4.5, 1.57, 9.88], "O64": [5.68, 2.27, 1.63], "O65": [7.86, 5.13, 4.17], "O66": [1.39, 3.97, 2.74], "Si67": [9.17, 3.78, 7.54], "Si68": [4.98, 9.83, 1.1], "Si69": [5.76, 7.96, 5.31], "Si70": [3.78, 10.08, 6.59], "Si71": [7.27, 4.25, 9.29], "Si72": [7.35, 10.28, 10.2], "Si73": [10.47, 6.95, 2.75], "Si74": [2.31, 10.43, 2.49], "Si75": [7.44, 2.35, 6.53], "Si76": [3.55, 8.22, 9.74], "Si77": [7.74, 6.49, 7.34], "Si78": [1.84, 6.79, 1.35], "Si79": [8.65, 8.37, 9.45], "Si80": [8.77, 5.95, 0.44], "Si81": [2.97, 7.76, 3.92], "Si82": [6.52, 4.7, 1.21], "Si83": [4.6, 3.12, 10.29], "Si84": [6.26, 10.78, 5.0], "Si85": [4.7, 3.4, 5.12], "Si86": [1.82, 3.86, 1.15], "Si87": [3.39, 7.29, 6.86], "Si88": [8.44, 8.99, 4.02], "Si89": [8.8, 4.58, 2.96], "Si90": [10.44, 10.63, 9.03], "Si91": [3.3, 4.08, 7.65], "Si92": [0.54, 2.77, 9.19], "Si93": [6.69, 1.04, 2.08], "Si94": [9.17, 0.13, 5.87], "Si95": [4.92, 0.19, 9.16], "Si96": [4.42, 5.98, 3.3], "Si97": [4.96, 5.7, 8.7], "Si98": [6.57, 5.06, 5.15], "Si99": [0.39, 1.11, 0.57], "Si100": [9.43, 0.71, 2.86], "Si101": [6.05, 7.44, 0.16], "Si102": [0.29, 4.42, 3.88], "Si103": [0.62, 4.0, 6.96], "Si104": [0.92, 8.96, 0.34], "Si105": [0.73, 6.83, 5.68], "Si106": [1.29, 8.92, 7.8], "Si107": [9.85, 8.82, 6.84], "Si108": [4.48, 3.11, 2.29], "Si109": [10.15, 2.64, 4.91], "Ru110": [4.16, 0.69, 3.67]}}, "gap_in_hse06_ev": 4.63, "gap_in_r2scan_ev": 3.67, "levels": [{"charges": "+2/+1", "above_valence_edge_in_hse06_ev": -0.44, "below_conduction_edge_in_hse06_ev": 5.06, "above_valence_edge_in_r2scan_ev": -0.75, "notes_on_hse06": ["Here it lies below the valence edge, so charge +2 is at best metastable."]}, {"charges": "+1/0", "above_valence_edge_in_hse06_ev": 1.18, "below_conduction_edge_in_hse06_ev": 3.45, "above_valence_edge_in_r2scan_ev": 0.77}, {"charges": "0/−1", "above_valence_edge_in_hse06_ev": 2.32, "below_conduction_edge_in_hse06_ev": 2.31, "above_valence_edge_in_r2scan_ev": 1.58}, {"charges": "−1/−2", "above_valence_edge_in_hse06_ev": 3.27, "below_conduction_edge_in_hse06_ev": 1.35, "above_valence_edge_in_r2scan_ev": 2.71}], "vertical_levels": [{"from_charge": "+2", "to_charge": "+1", "above_valence_edge_in_hse06_ev": 0.21, "below_conduction_edge_in_hse06_ev": 4.42}, {"from_charge": "+1", "to_charge": "+2", "above_valence_edge_in_hse06_ev": -1.13, "below_conduction_edge_in_hse06_ev": 5.75, "notes_on_hse06": ["Here it lies within the valence band."]}, {"from_charge": "+1", "to_charge": "0", "above_valence_edge_in_hse06_ev": 1.95, "below_conduction_edge_in_hse06_ev": 2.67}, {"from_charge": "0", "to_charge": "+1", "above_valence_edge_in_hse06_ev": 0.42, "below_conduction_edge_in_hse06_ev": 4.2}, {"from_charge": "0", "to_charge": "−1", "above_valence_edge_in_hse06_ev": 3.93, "below_conduction_edge_in_hse06_ev": 0.7}, {"from_charge": "−1", "to_charge": "0", "above_valence_edge_in_hse06_ev": 1.1, "below_conduction_edge_in_hse06_ev": 3.52}, {"from_charge": "−1", "to_charge": "−2", "above_valence_edge_in_hse06_ev": 4.24, "below_conduction_edge_in_hse06_ev": 0.38}, {"from_charge": "−2", "to_charge": "−1", "above_valence_edge_in_hse06_ev": 2.41, "below_conduction_edge_in_hse06_ev": 2.22}], "u_by_charge_in_hse06_ev": {"+1": 1.61, "0": 1.15, "−1": 0.95}, "states_in_hse06": [{"charge": "+2", "unpaired_electrons": 2, "carriers": "on or beside the defect", "formation_energy_in_r2scan_ev": 5.08, "correction_included_in_hse06_ev": 1.36, "bonds_of_the_added_Ru": "N at 1.80, N at 1.90, N at 1.93, O at 1.95, N at 1.96 Å", "atoms_with_most_spin": [{"atom": "Ru110", "spin": 1.06}, {"atom": "N1", "spin": 0.43, "from_the_added_atom_angstrom": 1.9, "bonds": "Si at 1.70, Si at 1.71, Ru at 1.93 Å"}, {"atom": "O62", "spin": 0.27, "from_the_added_atom_angstrom": 2.0, "bonds": "Si at 1.64, Ru at 1.95 Å"}], "other_minima": [{"uncorrected_energy_over_this_in_hse06_ev": 0.02, "unpaired_electrons": 0}], "unpaired_electrons_tried_in_either_method": [0, 2], "starts": {"HSE06": 2, "r²SCAN": 15}, "largest_force_ev_per_angstrom": 0.016, "relaxed_positions_of_atoms_that_moved_over_0.15_angstrom": {"O62": [2.2, 0.73, 3.41], "Si84": [6.38, 10.73, 5.09]}}, {"charge": "+1", "unpaired_electrons": 1, "carriers": "on or beside the defect", "lowest_of_the_charges_tried_at_fermi_levels": "below 1.18 eV", "formation_energy_in_r2scan_ev": 4.34, "correction_included_in_hse06_ev": 0.41, "bonds_of_the_added_Ru": "N at 1.84, N at 1.89, N at 1.95, N at 1.95, O at 2.06 Å", "atoms_with_most_spin": [{"atom": "Ru110", "spin": 0.63}, {"atom": "N1", "spin": 0.24, "from_the_added_atom_angstrom": 1.9, "bonds": "Si at 1.67, Si at 1.68, Ru at 1.95 Å"}], "other_minima": [{"uncorrected_energy_over_this_in_hse06_ev": 0.67, "unpaired_electrons": 3}], "unpaired_electrons_tried_in_either_method": [1, 3], "starts": {"HSE06": 2, "r²SCAN": 14}, "largest_force_ev_per_angstrom": 0.041, "relaxed_positions_of_atoms_that_moved_over_0.15_angstrom": {"O62": [2.08, 0.71, 3.44], "Si74": [2.16, 10.39, 2.48]}}, {"charge": "0", "unpaired_electrons": 0, "carriers": "on or beside the defect", "lowest_of_the_charges_tried_at_fermi_levels": "above 1.18 eV and below 2.32 eV", "formation_energy_in_r2scan_ev": 5.1, "bonds_of_the_added_Ru": "N at 1.84, N at 1.91, N at 2.00, N at 2.07, O at 2.09 Å", "other_minima": [{"uncorrected_energy_over_this_in_hse06_ev": 0.34, "unpaired_electrons": 2}, {"uncorrected_energy_over_this_in_hse06_ev": 0.43, "unpaired_electrons": 2}, {"uncorrected_energy_over_this_in_hse06_ev": 1.0, "unpaired_electrons": 4}], "unpaired_electrons_tried_in_either_method": [0, 2, 4], "starts": {"HSE06": 4, "r²SCAN": 21}, "largest_force_ev_per_angstrom": 0.022, "relaxed_positions_of_atoms_that_moved_over_0.15_angstrom": {"N1": [6.12, 0.79, 3.64], "N19": [3.86, 10.5, 2.18], "N39": [4.05, 2.66, 3.81], "O62": [1.99, 0.77, 3.34], "Si74": [2.15, 10.4, 2.47]}}, {"charge": "−1", "unpaired_electrons": 1, "carriers": "on or beside the defect", "lowest_of_the_charges_tried_at_fermi_levels": "above 2.32 eV and below 3.27 eV", "formation_energy_in_r2scan_ev": 6.69, "correction_included_in_hse06_ev": 0.1, "bonds_of_the_added_Ru": "N at 1.94, N at 1.95, O at 2.04, N at 2.08, N at 2.10, Si at 2.30 Å", "atoms_with_most_spin": [{"atom": "Ru110", "spin": 0.66}, {"atom": "N41", "spin": 0.11, "from_the_added_atom_angstrom": 2.0, "bonds": "Si at 1.69, Si at 1.72, Ru at 1.95 Å"}, {"atom": "O62", "spin": 0.1, "from_the_added_atom_angstrom": 2.0, "bonds": "Si at 1.61, Ru at 2.04 Å"}], "other_minima": [{"uncorrected_energy_over_this_in_hse06_ev": 0.38, "unpaired_electrons": 3}], "unpaired_electrons_tried_in_either_method": [1, 3, 5], "starts": {"HSE06": 2, "r²SCAN": 22}, "largest_force_ev_per_angstrom": 0.041, "relaxed_positions_of_atoms_that_moved_over_0.15_angstrom": {"N11": [1.12, 10.42, 0.99], "N19": [3.82, 10.34, 2.1], "N26": [3.49, 3.24, 1.13], "N39": [3.99, 2.57, 3.99], "N40": [4.26, 4.14, 9.13], "N41": [4.64, 10.91, 5.46], "O49": [2.0, 9.01, 3.43], "O53": [4.08, 11.06, 7.91], "O56": [7.53, 4.02, 2.16], "O57": [3.79, 3.26, 6.45], "O58": [5.1, 5.36, 1.92], "O62": [2.01, 0.76, 3.2], "O65": [7.96, 5.25, 4.24], "Si74": [2.14, 10.31, 2.4], "Si108": [4.26, 2.43, 2.39], "Ru110": [3.98, 0.53, 3.65]}}, {"charge": "−2", "unpaired_electrons": 0, "carriers": "on or beside the defect", "lowest_of_the_charges_tried_at_fermi_levels": "above 3.27 eV", "formation_energy_in_r2scan_ev": 9.39, "correction_included_in_hse06_ev": 0.76, "bonds_of_the_added_Ru": "N at 1.93, N at 2.05, N at 2.10, N at 2.10, O at 2.19, Si at 2.19 Å", "other_minima": [{"uncorrected_energy_over_this_in_hse06_ev": 0.28, "unpaired_electrons": 2}], "unpaired_electrons_tried_in_either_method": [0, 2, 4], "starts": {"HSE06": 2, "r²SCAN": 14}, "largest_force_ev_per_angstrom": 0.037, "relaxed_positions_of_atoms_that_moved_over_0.15_angstrom": {"N1": [6.16, 0.63, 3.54], "N11": [1.1, 10.41, 1.0], "N19": [3.77, 10.29, 2.07], "N39": [4.06, 2.57, 3.97], "N41": [4.64, 10.95, 5.5], "O49": [1.97, 8.96, 3.43], "O53": [4.0, 11.06, 7.95], "O56": [7.54, 4.02, 2.17], "O57": [3.79, 3.26, 6.44], "O58": [5.12, 5.37, 1.93], "O62": [1.9, 0.69, 3.29], "O65": [7.96, 5.25, 4.25], "Si74": [2.11, 10.31, 2.46], "Si83": [4.67, 3.12, 10.44], "Si108": [4.22, 2.36, 2.36], "Ru110": [4.07, 0.52, 3.54]}}]}